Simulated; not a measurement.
{"formula": "Sc4ZnS2", "space_group": "Cmcm", "property": "electric field gradients and quadrupole couplings", "method": {"name": "r²SCAN", "program": "dft", "known_error": "In our tests on 74 crystals, 83 quadrupole couplings of various elements lay typically 10% from the measured ones, and within 25% four times in five, though small ones can be far off."}, "notes": ["The gradients are for atoms at rest. Vzz is the tensor's principal value of largest size. A coupling is the size of eQVzz/h, for the isotope's tabulated quadrupole moment Q (Stone, IAEA, INDC(NDS)-0833, 2021). A site's number counts its element's sites in the structure's order."], "caution": "Some of these results are doubtful; see the notes after them.", "structure": {"cell": {"a": 3.658, "b": 11.944, "c": 12.542}, "sites": [["Sc", "4a", 0, 0, 0], ["Sc", "4c", 0, 0.4351, 0.25], ["Sc", "8f", 0, 0.2701, 0.6218], ["Zn", "4c", 0, 0.1098, 0.25], ["S", "8f", 0, 0.364, 0.0589]], "relaxed_in": "r²SCAN", "starting_structure": "a calculated one from the Alexandria database"}, "values": {"sites": {"Sc1": {"Vzz_1e21_V_per_m2": 1.06, "asymmetry": 0.06, "Vzz_axis": "at 86° to its shortest bond (to S)", "isotope": "45Sc", "quadrupole_coupling_size_MHz": 5.64, "highest_NQR_line_MHz": 1.21}, "Sc2": {"Vzz_1e21_V_per_m2": 0.68, "asymmetry": 0.86, "Vzz_axis": "along b", "isotope": "45Sc", "quadrupole_coupling_size_MHz": 3.61, "highest_NQR_line_MHz": 0.713}, "Sc3": {"Vzz_1e21_V_per_m2": -1.87, "asymmetry": 0.0, "Vzz_axis": "at 39° to its shortest bond (to S)", "isotope": "45Sc", "quadrupole_coupling_size_MHz": 9.96, "highest_NQR_line_MHz": 2.13}, "Zn": {"Vzz_1e21_V_per_m2": -1.92, "asymmetry": 0.01, "isotope": "67Zn", "quadrupole_coupling_size_MHz": 5.66, "highest_NQR_line_MHz": 1.7}, "S": {"Vzz_1e21_V_per_m2": -0.53, "asymmetry": 0.89, "isotope": "33S", "quadrupole_coupling_size_MHz": 0.881, "highest_NQR_line_MHz": 0.496}}}, "ground_state": {"method": "r²SCAN", "program": "dft", "energy_above_hull_meV_per_atom": 8, "magnetic_order": "none"}, "notes_on_the_results": {"notes": ["At Zn and S, a coarser mesh of k-points may change the gradient by up to a quarter, or by 0.04 × 10²¹ V/m² where it is small.", "Where the asymmetry is near 1, Vzz's sign and axis say little."]}, "run_times": {"this_property": ["r²SCAN single point with electric field gradients, 2 runs (14 atoms): 11 s (324 k-points) and 19 s (768 k-points) on 16 vCPUs (AMD EPYC)."]}}